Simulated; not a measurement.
{"formula": "ZrOSCl6", "space_group": "P2_1/c", "property": "electronic permittivity and Born charges", "method": {"name": "HSE06 perturbation theory, with the ions held, on the structure from r²SCAN+rVV10", "program": "dft", "known_error": "In our tests of HSE06 on 19 crystals without moments, the electronic permittivity was typically 2% from the measured one, and at worst 35% too low, but no tested crystal was molecular or hydrogen-bonded."}, "notes": ["The indices and the reflectance, at normal incidence, hold well below the gap and above the vibrations, and the polarisability is by Clausius and Mossotti's relation. A single permittivity is a mean over directions, and the single index and the reflectance follow from the mean electronic permittivity. The principal indices are listed lowest first, and the birefringence is their spread.", "Tensors have x along a and y in the plane of a and b, and a Born tensor is that of the atom at its site's listed position, with a row for each direction of the field. An element's sites are numbered in the structure's order.", "The structure's stability wasn't tested in HSE06.", "The remaining notes are on the crystal's structure and ground state.", "A real form can lie above another if it is made at high pressure or temperature. DFT can also misrank two forms, as r²SCAN puts rutile above anatase, and hcp Co above bcc.", "Another structure of this formula may hold other molecules, as an isomer does, and then isn't a form of the same compound.", "In a crystal of molecules, the gap in r²SCAN+rVV10 was typically 35 to 45% narrower than by G₀W₀ in our tests."], "caution": "The crystal's structure or ground state is in some doubt; see the notes after the results.", "structure": {"cell": {"a": 7.037, "b": 23.563, "c": 6.645, "beta": 115.11}, "sites": [["Zr", "4e", 0.1588, 0.0703, 0.0027], ["O", "4e", 0.1727, 0.5952, 0.7372], ["S", "4e", 0.3394, 0.6297, 0.9042], ["Cl", "4e", 0.0396, 0.5243, 0.2874], ["Cl", "4e", 0.1769, 0.1575, 0.1892], ["Cl", "4e", 0.2236, 0.6561, 0.1254], ["Cl", "4e", 0.2752, 0.1033, 0.7386], ["Cl", "4e", 0.3314, 0.7067, 0.753], ["Cl", "4e", 0.477, 0.0299, 0.256]], "relaxed_in": "r²SCAN+rVV10", "starting_structure": "a measured one from the Crystallography Open Database"}, "values": {"electronic_permittivity": 2.85, "refractive_index": 1.69, "principal_refractive_indices": [1.642, 1.683, 1.738], "birefringence": 0.096, "reflectance_below_the_gap": 0.066, "electronic_polarisability_Å3_per_formula_unit": 22.7, "electronic_permittivity_tensor": [[2.79, 0, -0.15], [0, 2.83, 0], [-0.15, 0, 2.93]], "born_charges_e": [{"site": "Zr", "mean": 4.25, "tensor": [[4.28, 0.1, -0.06], [-0.18, 3.98, -0.42], [0.37, -0.2, 4.48]]}, {"site": "O", "mean": -1.64, "tensor": [[-1.41, -0.41, -0.88], [-1.17, -1.49, -1.43], [-1.3, -0.8, -2.01]]}, {"site": "S", "mean": 2.78, "tensor": [[2.19, 0.28, -0.13], [0.4, 3.01, 0.37], [-0.23, 0.18, 3.12]]}, {"site": "Cl1", "mean": -1.12, "tensor": [[-1.11, 0.6, 0.3], [0.54, -1.42, 0.14], [0.23, 0.19, -0.82]]}, {"site": "Cl2", "mean": -0.98, "tensor": [[-0.64, 0.27, 0.09], [0.22, -1.38, -0.51], [0.07, -0.71, -0.92]]}, {"site": "Cl3", "mean": -0.57, "tensor": [[-0.6, 0.32, 0.44], [0.32, -0.28, -0.25], [0.8, -0.43, -0.82]]}, {"site": "Cl4", "mean": -1.06, "tensor": [[-1.39, -0.4, 0.82], [-0.3, -0.53, 0.32], [0.79, 0.41, -1.24]]}, {"site": "Cl5", "mean": -0.63, "tensor": [[-0.21, -0.43, 0.22], [-0.17, -1.2, 0.61], [0.06, 0.52, -0.48]]}, {"site": "Cl6", "mean": -1.04, "tensor": [[-1.11, 0.34, -0.79], [0.19, -0.69, 0.11], [-0.8, 0.26, -1.3]]}]}, "ground_state": {"method": "r²SCAN+rVV10", "program": "dft", "energy_above_hull_meV_per_atom": 14, "magnetic_order": "none"}, "notes_on_the_results": {"notes": ["The remaining notes are on the crystal's structure and ground state.", "The crystal's relaxation moved far from the starting structure.", "Its cell's b ends 9% longer than in the measured structure from which it began, which is beyond the usual error.", "The crystal lies 14 meV per atom above another structure of this formula, one from the Materials Project in space group P2_1/c too but with its atoms arranged differently."]}, "run_times": {"this_property": ["HSE06 single point (36 atoms, 6 k-points): 72 s on 16 vCPUs (Intel Xeon).", "HSE06 DFPT permittivity and Born charges with their ground state (36 atoms, 6 k-points, further k-points of its own for the field's response): 6.3 min on 32 vCPUs (Intel Xeon).", "Together these used 3.7 vCPU-hours."]}}